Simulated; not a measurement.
{"material": "amorphous Si₃N₄ on GaN", "family": "amorphous insulators on GaN and silicon carbide", "design": {"channel": "GaN", "host": "Si", "guest": null, "share": 0.4, "nitrogen": 1}, "what": "one periodic stack of amorphous Si₃N₄ and GaN(0001), with two interfaces", "formula": "Ga120H18N206Si60", "method": "Quenched from the melt with the learned potential PET-MAD, and partly relaxed in r²SCAN with the channel's inner planes held. The barriers use this stack's line-up, HSE06 edges for the channel, and dielectric-dependent PBE0 edges for the vibrating glass. The channel is two mirrored halves, whose backs are capped with hydrogen and face each other across a gap.", "check_against_measurements": {"summary": "Barriers for holes were compared with 18 photoemission values from three groups, mostly of simple oxides on GaN. A change of insulator within one group's values was 0.63 eV off, against 1.03 eV for predicting no change, but among the metal oxides alone it was hardly better than predicting no change. Barriers for electrons failed the same check (1.6 eV off, no better than no change), and oxynitrides, the interface's own dipole and the other properties are unchecked.", "properties": {"barrier for holes": {"bar": "missed, with an error in a change of 0.63 eV, where 0.5 was allowed and predicting no change gives 1.03", "least_change_taken_as_resolved": "0.65 eV"}}, "failed": {"barrier for electrons": "an error in a change of 1.63 eV, against a bar of 0.50 and 1.60 for predicting no change"}}, "known_limit": "Against 12 measured cases on GaN and SiC, ten of this method's conduction edges were within about 0.8 eV, as often high as low. MgO's was about 3 eV too low, and that of an oxide of Al and Ti 1.5 eV too high. So a change in the barrier for electrons between insulators was no better than predicting none.", "caveats": ["By our own rule, a cell is partly crystallised if its cations' strongest Bragg peak is over half a perfect crystal's. Glassy ones have 0.15 to 0.4 of it, and some lie between.", "The hybrid's gaps of these glasses can miss those of real films by about 2 eV either way. Silica's is 9.9 eV against a measured 8.9 (Afanas'ev and Stesmans, 2000), and MgO's barriers on GaN are 2.3 eV for holes and 0.1 for electrons, against a measured 1.2 and 2.8 (Supardan and colleagues, 2019)."], "against_photoemission": "In this design's mean, the barrier for holes is 0.41 eV above one group's measured value.", "quench_ps": 13.8, "partly_crystallised": false, "strongest_bragg_peak_of_the_cations": 0.17, "barriers_ev": {"electrons": 1.694, "holes": -0.193}, "r2scan_gap_at_one_k_point_ev": 0.783, "largest_force_left_ev_angstrom": 1.476, "structure_from_learned_potential": {"lattice_angstrom": [[9.567, 5.524, 0.0], [-9.567, 5.524, 0.0], [0.0, 0.0, 45.715]], "sites_fractional": [["Ga", 0.9981, 0.5055, 0.61], ["Ga", 0.158, 0.8287, 0.6156], ["Ga", 0.9961, 0.0004, 0.6169], ["Ga", 0.1599, 0.3372, 0.6158], ["Ga", 0.3363, 0.6671, 0.6119], ["Ga", 0.3309, 0.167, 0.6101], ["Ga", 0.4938, 0.5043, 0.6139], ["Ga", 0.6679, 0.837, 0.6116], ["Ga", 0.5036, 0.9994, 0.6176], ["Ga", 0.663, 0.3341, 0.6149], ["Ga", 0.8265, 0.6658, 0.6103], ["Ga", 0.8324, 0.171, 0.6112], ["N", 0.169, 0.6708, 0.5986], ["N", 0.3317, 0.9978, 0.6034], ["N", 0.1631, 0.1677, 0.6023], ["N", 0.3274, 0.4958, 0.5991], ["N", 0.4999, 0.8364, 0.5993], ["N", 0.4954, 0.3354, 0.6003], ["N", 0.6609, 0.6662, 0.5984], ["N", 0.8378, 0.0055, 0.5985], ["N", 0.6604, 0.1681, 0.6], ["N", 0.8273, 0.4992, 0.5986], ["N", 0.997, 0.8354, 0.6001], ["N", 0.9986, 0.3382, 0.5983], ["Ga", 0.1675, 0.6675, 0.5563], ["Ga", 0.3337, 0.9982, 0.5577], ["Ga", 0.1645, 0.1667, 0.5575], ["Ga", 0.3324, 0.499, 0.5567], ["Ga", 0.5003, 0.8343, 0.5568], ["Ga", 0.5006, 0.3347, 0.5568], ["Ga", 0.6655, 0.6667, 0.5561], ["Ga", 0.8347, 0.0008, 0.5565], ["Ga", 0.6653, 0.1666, 0.5573], ["Ga", 0.8322, 0.4993, 0.5561], ["Ga", 0.0003, 0.8345, 0.5571], ["Ga", 0.0002, 0.3336, 0.5562], ["N", 0.0, 0.5, 0.5429], ["N", 0.1667, 0.8333, 0.5429], ["N", 0.0, 0.0, 0.5429], ["N", 0.1667, 0.3333, 0.5429], ["N", 0.3333, 0.6667, 0.5429], ["N", 0.3333, 0.1667, 0.5429], ["N", 0.5, 0.5, 0.5429], ["N", 0.6667, 0.8333, 0.5429], ["N", 0.5, 0.0, 0.5429], ["N", 0.6667, 0.3333, 0.5429], ["N", 0.8333, 0.6667, 0.5429], ["N", 0.8333, 0.1667, 0.5429], ["Ga", 0.0, 0.5, 0.5001], ["Ga", 0.1667, 0.8333, 0.5001], ["Ga", 0.0, 0.0, 0.5001], ["Ga", 0.1667, 0.3333, 0.5001], ["Ga", 0.3333, 0.6667, 0.5001], ["Ga", 0.3333, 0.1667, 0.5001], ["Ga", 0.5, 0.5, 0.5001], ["Ga", 0.6667, 0.8333, 0.5001], ["Ga", 0.5, 0.0, 0.5001], ["Ga", 0.6667, 0.3333, 0.5001], ["Ga", 0.8333, 0.6667, 0.5001], ["Ga", 0.8333, 0.1667, 0.5001], ["N", 0.1667, 0.6667, 0.4861], ["N", 0.3333, 1.0, 0.4861], ["N", 0.1667, 0.1667, 0.4861], ["N", 0.3333, 0.5, 0.4861], ["N", 0.5, 0.8333, 0.4861], ["N", 0.5, 0.3333, 0.4861], ["N", 0.6667, 0.6667, 0.4861], ["N", 0.8333, 1.0, 0.4861], ["N", 0.6667, 0.1667, 0.4861], ["N", 0.8333, 0.5, 0.4861], ["N", 0.0, 0.8333, 0.4861], ["N", 1.0, 0.3333, 0.4861], ["Ga", 0.1667, 0.6667, 0.4433], ["Ga", 0.3333, 1.0, 0.4433], ["Ga", 0.1667, 0.1667, 0.4433], ["Ga", 0.3333, 0.5, 0.4433], ["Ga", 0.5, 0.8333, 0.4433], ["Ga", 0.5, 0.3333, 0.4433], ["Ga", 0.6667, 0.6667, 0.4433], ["Ga", 0.8333, 1.0, 0.4433], ["Ga", 0.6667, 0.1667, 0.4433], ["Ga", 0.8333, 0.5, 0.4433], ["Ga", 0.0, 0.8333, 0.4433], ["Ga", 1.0, 0.3333, 0.4433], ["N", 0.0, 0.5, 0.4293], ["N", 0.1667, 0.8333, 0.4293], ["N", 0.0, 0.0, 0.4293], ["N", 0.1667, 0.3333, 0.4293], ["N", 0.3333, 0.6667, 0.4293], ["N", 0.3333, 0.1667, 0.4293], ["N", 0.5, 0.5, 0.4293], ["N", 0.6667, 0.8333, 0.4293], ["N", 0.5, 0.0, 0.4293], ["N", 0.6667, 0.3333, 0.4293], ["N", 0.8333, 0.6667, 0.4293], ["N", 0.8333, 0.1667, 0.4293], ["Ga", 0.0, 0.5, 0.3865], ["Ga", 0.1667, 0.8333, 0.3865], ["Ga", 0.0, 0.0, 0.3865], ["Ga", 0.1667, 0.3333, 0.3865], ["Ga", 0.3333, 0.6667, 0.3865], ["Ga", 0.3333, 0.1667, 0.3865], ["Ga", 0.5, 0.5, 0.3865], ["Ga", 0.6667, 0.8333, 0.3865], ["Ga", 0.5, 0.0, 0.3865], ["Ga", 0.6667, 0.3333, 0.3865], ["Ga", 0.8333, 0.6667, 0.3865], ["Ga", 0.8333, 0.1667, 0.3865], ["N", 0.1667, 0.6667, 0.3725], ["N", 0.3333, 1.0, 0.3725], ["N", 0.1667, 0.1667, 0.3725], ["N", 0.3333, 0.5, 0.3725], ["N", 0.5, 0.8333, 0.3725], ["N", 0.5, 0.3333, 0.3725], ["N", 0.6667, 0.6667, 0.3725], ["N", 0.8333, 1.0, 0.3725], ["N", 0.6667, 0.1667, 0.3725], ["N", 0.8333, 0.5, 0.3725], ["N", 0.0, 0.8333, 0.3725], ["N", 1.0, 0.3333, 0.3725], ["H", 0.3333, 1.0, 0.3502], ["H", 0.1667, 0.1667, 0.3502], ["H", 0.3333, 0.5, 0.3502], ["H", 0.5, 0.8333, 0.3502], ["H", 0.6667, 0.6667, 0.3502], ["H", 0.6667, 0.1667, 0.3502], ["H", 0.8333, 0.5, 0.3502], ["H", 0.0, 0.8333, 0.3502], ["H", 1.0, 0.3333, 0.3502], ["Ga", 0.0006, 0.5012, 0.0007], ["Ga", 0.169, 0.8397, 0.0003], ["Ga", 0.0036, 0.0006, 0.0012], ["Ga", 0.1712, 0.3363, 0.0066], ["Ga", 0.3317, 0.6624, 0.0001], ["Ga", 0.3378, 0.1667, 0.9966], ["Ga", 0.5055, 0.5005, 0.9998], ["Ga", 0.6747, 0.8417, 0.9988], ["Ga", 0.4943, 0.9865, 0.9964], ["Ga", 0.6719, 0.3375, 0.9981], ["Ga", 0.8394, 0.6705, 0.0006], ["Ga", 0.8416, 0.1711, 0.9997], ["N", 0.1684, 0.6693, 0.013], ["N", 0.3398, 0.0036, 0.0131], ["N", 0.1725, 0.1686, 0.0132], ["N", 0.3401, 0.5008, 0.0154], ["N", 0.5009, 0.8275, 0.0137], ["N", 0.5034, 0.3336, 0.0131], ["N", 0.6702, 0.6706, 0.0125], ["N", 0.8384, 0.0049, 0.015], ["N", 0.666, 0.1631, 0.0101], ["N", 0.8357, 0.5, 0.0147], ["N", 0.0038, 0.836, 0.0158], ["N", 0.0052, 0.3389, 0.0152], ["Ga", 0.167, 0.6675, 0.0566], ["Ga", 0.335, 0.001, 0.056], ["Ga", 0.1679, 0.1651, 0.0571], ["Ga", 0.336, 0.5017, 0.058], ["Ga", 0.5008, 0.8332, 0.0564], ["Ga", 0.5004, 0.333, 0.056], ["Ga", 0.6674, 0.6678, 0.0562], ["Ga", 0.8337, 0.0002, 0.0571], ["Ga", 0.6656, 0.1658, 0.0552], ["Ga", 0.8329, 0.4997, 0.057], ["Ga", 0.0005, 0.8333, 0.0575], ["Ga", 0.9992, 0.3338, 0.058], ["N", 0.0, 0.5, 0.0708], ["N", 0.1667, 0.8333, 0.0708], ["N", 0.0, 0.0, 0.0708], ["N", 0.1667, 0.3333, 0.0708], ["N", 0.3333, 0.6667, 0.0708], ["N", 0.3333, 0.1667, 0.0708], ["N", 0.5, 0.5, 0.0708], ["N", 0.6667, 0.8333, 0.0708], ["N", 0.5, 0.0, 0.0708], ["N", 0.6667, 0.3333, 0.0708], ["N", 0.8333, 0.6667, 0.0708], ["N", 0.8333, 0.1667, 0.0708], ["Ga", 0.0, 0.5, 0.1136], ["Ga", 0.1667, 0.8333, 0.1136], ["Ga", 0.0, 0.0, 0.1136], ["Ga", 0.1667, 0.3333, 0.1136], ["Ga", 0.3333, 0.6667, 0.1136], ["Ga", 0.3333, 0.1667, 0.1136], ["Ga", 0.5, 0.5, 0.1136], ["Ga", 0.6667, 0.8333, 0.1136], ["Ga", 0.5, 0.0, 0.1136], ["Ga", 0.6667, 0.3333, 0.1136], ["Ga", 0.8333, 0.6667, 0.1136], ["Ga", 0.8333, 0.1667, 0.1136], ["N", 0.1667, 0.6667, 0.1276], ["N", 0.3333, 1.0, 0.1276], ["N", 0.1667, 0.1667, 0.1276], ["N", 0.3333, 0.5, 0.1276], ["N", 0.5, 0.8333, 0.1276], ["N", 0.5, 0.3333, 0.1276], ["N", 0.6667, 0.6667, 0.1276], ["N", 0.8333, 1.0, 0.1276], ["N", 0.6667, 0.1667, 0.1276], ["N", 0.8333, 0.5, 0.1276], ["N", 0.0, 0.8333, 0.1276], ["N", 1.0, 0.3333, 0.1276], ["Ga", 0.1667, 0.6667, 0.1704], ["Ga", 0.3333, 1.0, 0.1704], ["Ga", 0.1667, 0.1667, 0.1704], ["Ga", 0.3333, 0.5, 0.1704], ["Ga", 0.5, 0.8333, 0.1704], ["Ga", 0.5, 0.3333, 0.1704], ["Ga", 0.6667, 0.6667, 0.1704], ["Ga", 0.8333, 1.0, 0.1704], ["Ga", 0.6667, 0.1667, 0.1704], ["Ga", 0.8333, 0.5, 0.1704], ["Ga", 0.0, 0.8333, 0.1704], ["Ga", 1.0, 0.3333, 0.1704], ["N", 0.0, 0.5, 0.1844], ["N", 0.1667, 0.8333, 0.1844], ["N", 0.0, 0.0, 0.1844], ["N", 0.1667, 0.3333, 0.1844], ["N", 0.3333, 0.6667, 0.1844], ["N", 0.3333, 0.1667, 0.1844], ["N", 0.5, 0.5, 0.1844], ["N", 0.6667, 0.8333, 0.1844], ["N", 0.5, 0.0, 0.1844], ["N", 0.6667, 0.3333, 0.1844], ["N", 0.8333, 0.6667, 0.1844], ["N", 0.8333, 0.1667, 0.1844], ["Ga", 0.0, 0.5, 0.2273], ["Ga", 0.1667, 0.8333, 0.2273], ["Ga", 0.0, 0.0, 0.2273], ["Ga", 0.1667, 0.3333, 0.2273], ["Ga", 0.3333, 0.6667, 0.2273], ["Ga", 0.3333, 0.1667, 0.2273], ["Ga", 0.5, 0.5, 0.2273], ["Ga", 0.6667, 0.8333, 0.2273], ["Ga", 0.5, 0.0, 0.2273], ["Ga", 0.6667, 0.3333, 0.2273], ["Ga", 0.8333, 0.6667, 0.2273], ["Ga", 0.8333, 0.1667, 0.2273], ["N", 0.1667, 0.6667, 0.2413], ["N", 0.3333, 1.0, 0.2413], ["N", 0.1667, 0.1667, 0.2413], ["N", 0.3333, 0.5, 0.2413], ["N", 0.5, 0.8333, 0.2413], ["N", 0.5, 0.3333, 0.2413], ["N", 0.6667, 0.6667, 0.2413], ["N", 0.8333, 1.0, 0.2413], ["N", 0.6667, 0.1667, 0.2413], ["N", 0.8333, 0.5, 0.2413], ["N", 0.0, 0.8333, 0.2413], ["N", 1.0, 0.3333, 0.2413], ["H", 0.3333, 1.0, 0.2636], ["H", 0.1667, 0.1667, 0.2636], ["H", 0.3333, 0.5, 0.2636], ["H", 0.5, 0.8333, 0.2636], ["H", 0.6667, 0.6667, 0.2636], ["H", 0.6667, 0.1667, 0.2636], ["H", 0.8333, 0.5, 0.2636], ["H", 0.0, 0.8333, 0.2636], ["H", 1.0, 0.3333, 0.2636], ["N", 0.1924, 0.1202, 0.8968], ["Si", 0.6629, 0.8378, 0.7154], ["Si", 0.2211, 0.7178, 0.8808], ["Si", 0.5799, 0.2812, 0.6862], ["N", 0.6863, 0.392, 0.9568], ["N", 0.7014, 0.6115, 0.7515], ["Si", 0.8469, 0.5277, 0.9453], ["Si", 0.097, 0.9264, 0.7502], ["Si", 0.6399, 0.5109, 0.6688], ["N", 0.123, 0.7687, 0.6558], ["N", 0.0333, 0.846, 0.816], ["N", 0.8042, 0.1208, 0.8563], ["N", 0.2972, 0.4585, 0.7037], ["N", 0.3208, 0.6447, 0.6532], ["Si", 0.0663, 0.7116, 0.8259], ["Si", 0.6269, 0.3321, 0.7974], ["Si", 0.3004, 0.4507, 0.7417], ["N", 0.9835, 0.9747, 0.9599], ["N", 0.4362, 0.8889, 0.9571], ["Si", 0.2909, 0.869, 0.9385], ["Si", 0.8427, 0.4061, 0.8872], ["N", 0.5526, 0.1355, 0.8661], ["Si", 0.3593, 0.9533, 0.7464], ["N", 0.1853, 0.8288, 0.7533], ["N", 0.9224, 0.6207, 0.7062], ["N", 0.097, 0.4177, 0.9157], ["Si", 0.1764, 0.3058, 0.6871], ["N", 0.8164, 0.2672, 0.9092], ["Si", 0.3753, 0.5942, 0.8303], ["Si", 0.5428, 0.2875, 0.875], ["N", 0.7607, 0.8202, 0.8096], ["Si", 0.8197, 0.8229, 0.6667], ["Si", 0.3449, 0.2016, 0.7656], ["Si", 0.4764, 0.9967, 0.8898], ["N", 0.9863, 0.8433, 0.9091], ["Si", 0.235, 0.2155, 0.8646], ["Si", 0.9556, 0.6476, 0.668], ["N", 0.405, 0.3781, 0.7509], ["N", 0.4935, 0.4914, 0.9553], ["Si", 0.1489, 0.5597, 0.9382], ["N", 0.2777, 0.567, 0.9609], ["N", 0.0274, 0.1729, 0.7063], ["N", 0.6244, 0.4716, 0.8163], ["N", 0.0141, 0.3695, 0.8039], ["Si", 0.9647, 0.341, 0.6649], ["N", 0.5253, 0.6907, 0.8525], ["N", 0.3926, 0.8326, 0.8743], ["Si", 0.394, 0.9044, 0.8099], ["N", 0.9943, 0.5097, 0.6538], ["N", 0.5979, 0.4304, 0.7038], ["N", 0.0329, 0.5301, 0.7539], ["Si", 0.1766, 0.6809, 0.7691], ["N", 0.9199, 0.8293, 0.7537], ["Si", 0.7085, 0.2519, 0.7407], ["Si", 0.8831, 0.1817, 0.7153], ["N", 0.7119, 0.4084, 0.8667], ["Si", 0.9467, 0.7051, 0.8866], ["N", 0.8894, 0.5543, 0.9079], ["Si", 0.0038, 0.8401, 0.9474], ["Si", 0.4397, 0.3648, 0.8216], ["N", 0.7416, 0.014, 0.7033], ["Si", 0.1078, 0.4136, 0.8781], ["Si", 0.8681, 0.022, 0.9478], ["N", 0.2363, 0.1926, 0.681], ["N", 0.18, 0.6356, 0.7011], ["N", 0.8926, 0.0498, 0.9102], ["Si", 0.1767, 0.6477, 0.6639], ["N", 0.4083, 0.9056, 0.7147], ["N", 0.3704, 0.1997, 0.9559], ["N", 0.3293, 0.657, 0.7503], ["N", 0.6139, 0.9865, 0.9064], ["N", 0.5089, 0.5364, 0.6562], ["N", 0.6428, 0.1927, 0.7074], ["Si", 0.1866, 0.0076, 0.8111], ["N", 0.982, 0.9602, 0.6594], ["Si", 0.894, 0.8391, 0.8352], ["N", 0.4946, 0.7254, 0.7011], ["N", 0.9652, 0.4155, 0.8618], ["N", 0.321, 0.9903, 0.8212], ["N", 0.9054, 0.186, 0.9601], ["Si", 0.9057, 0.3985, 0.8259], ["N", 0.5533, 0.9933, 0.658], ["N", 0.9062, 0.5528, 0.8198], ["N", 0.5684, 0.9529, 0.825], ["N", 0.4884, 0.2894, 0.9092], ["Si", 0.5228, 0.3523, 0.9447], ["N", 0.3185, 0.4289, 0.8164], ["N", 0.6972, 0.8983, 0.9577], ["N", 0.8346, 0.1824, 0.6529], ["Si", 0.7583, 0.7733, 0.7717], ["N", 0.4498, 0.9199, 0.773], ["Si", 0.3484, 0.7291, 0.7145], ["N", 0.7724, 0.775, 0.7025], ["N", 0.4832, 0.702, 0.9176], ["Si", 0.762, 0.5374, 0.8405], ["N", 0.6615, 0.3513, 0.7593], ["Si", 0.5053, 0.0322, 0.6897], ["Si", 0.0067, 0.9978, 0.8953], ["Si", 0.4158, 0.5746, 0.9435], ["Si", 0.1485, 0.329, 0.8015], ["Si", 0.0659, 0.0533, 0.6895], ["Si", 0.0157, 0.5327, 0.7165], ["Si", 0.9401, 0.3173, 0.9368], ["N", 0.1099, 0.2717, 0.8657], ["Si", 0.8392, 0.6995, 0.7266], ["Si", 0.4121, 0.5893, 0.6764], ["N", 0.1302, 0.9786, 0.7135], ["N", 0.1649, 0.868, 0.9591], ["Si", 0.9654, 0.134, 0.8476], ["N", 0.646, 0.8249, 0.7538], ["N", 0.7069, 0.8662, 0.6518], ["N", 0.4243, 0.1242, 0.6794], ["N", 0.6535, 0.3722, 0.655], ["Si", 0.6599, 0.121, 0.8394], ["N", 0.1194, 0.3451, 0.656], ["N", 0.8101, 0.6604, 0.6549], ["Si", 0.3323, 0.1401, 0.9201], ["N", 0.0892, 0.7241, 0.8643], ["Si", 0.2994, 0.1093, 0.7035], ["N", 0.3527, 0.9982, 0.912], ["N", 0.1819, 0.0637, 0.7748], ["N", 0.7258, 0.2676, 0.8156], ["N", 0.9452, 0.3591, 0.702], ["N", 0.4139, 0.308, 0.8569], ["N", 0.2621, 0.576, 0.8672], ["Si", 0.0008, 0.3691, 0.7664], ["Si", 0.5833, 0.4468, 0.7412], ["N", 0.9467, 0.9766, 0.8591], ["N", 0.0655, 0.1611, 0.8153], ["Si", 0.4403, 0.7083, 0.8819], ["N", 0.4693, 0.7074, 0.8017], ["N", 0.446, 0.2509, 0.7962], ["N", 0.1522, 0.3554, 0.7627], ["N", 0.9798, 0.4783, 0.9565], ["Si", 0.7817, 0.1032, 0.8952], ["Si", 0.4845, 0.7821, 0.7687], ["Si", 0.6077, 0.8166, 0.8243], ["N", 0.3859, 0.1204, 0.7382], ["Si", 0.5623, 0.8773, 0.9369], ["N", 0.1802, 0.1424, 0.829], ["N", 0.8458, 0.2303, 0.7505], ["N", 0.2059, 0.7085, 0.9184], ["Si", 0.7165, 0.0171, 0.6653], ["N", 0.8792, 0.6797, 0.9599], ["N", 0.2059, 0.7074, 0.8064], ["N", 0.8309, 0.6944, 0.8582]]}, "structure_after_r2scan": {"lattice_angstrom": [[9.567, 5.524, 0.0], [-9.567, 5.524, 0.0], [0.0, 0.0, 45.715]], "sites_fractional": [["Ga", 0.9995, 0.5058, 0.6108], ["Ga", 0.1591, 0.8288, 0.616], ["Ga", 0.9968, 0.0006, 0.6174], ["Ga", 0.161, 0.3375, 0.616], ["Ga", 0.3372, 0.6671, 0.6125], ["Ga", 0.333, 0.1674, 0.6119], ["Ga", 0.4955, 0.5049, 0.6145], ["Ga", 0.6686, 0.837, 0.6122], ["Ga", 0.5056, 0.9997, 0.6184], ["Ga", 0.6646, 0.3348, 0.6155], ["Ga", 0.8277, 0.666, 0.611], ["Ga", 0.8336, 0.1717, 0.6119], ["N", 0.1699, 0.6705, 0.5987], ["N", 0.3331, 0.9978, 0.6035], ["N", 0.1644, 0.1677, 0.6025], ["N", 0.3293, 0.4964, 0.5993], ["N", 0.5012, 0.8363, 0.5995], ["N", 0.4968, 0.3361, 0.6005], ["N", 0.663, 0.667, 0.5985], ["N", 0.8384, 0.0061, 0.5987], ["N", 0.6616, 0.1687, 0.6001], ["N", 0.8295, 0.5004, 0.5989], ["N", 0.9979, 0.8356, 0.6002], ["N", 0.9995, 0.3387, 0.5984], ["Ga", 0.1676, 0.6675, 0.5566], ["Ga", 0.334, 0.9987, 0.5582], ["Ga", 0.1652, 0.1666, 0.558], ["Ga", 0.3326, 0.4991, 0.557], ["Ga", 0.5004, 0.8344, 0.5571], ["Ga", 0.5001, 0.3344, 0.5573], ["Ga", 0.6658, 0.6667, 0.5564], ["Ga", 0.8349, 0.001, 0.5568], ["Ga", 0.6653, 0.1667, 0.5576], ["Ga", 0.8324, 0.4994, 0.5564], ["Ga", 0.0003, 0.8345, 0.5574], ["Ga", 0.0002, 0.3338, 0.5565], ["N", 0.0, 0.5, 0.5429], ["N", 0.1667, 0.8333, 0.5429], ["N", 0.0, 0.0, 0.5429], ["N", 0.1667, 0.3333, 0.5429], ["N", 0.3333, 0.6667, 0.5429], ["N", 0.3333, 0.1667, 0.5429], ["N", 0.5, 0.5, 0.5429], ["N", 0.6667, 0.8333, 0.5429], ["N", 0.5, 0.0, 0.5429], ["N", 0.6667, 0.3333, 0.5429], ["N", 0.8333, 0.6667, 0.5429], ["N", 0.8333, 0.1667, 0.5429], ["Ga", 0.0, 0.5, 0.5001], ["Ga", 0.1667, 0.8333, 0.5001], ["Ga", 0.0, 0.0, 0.5001], ["Ga", 0.1667, 0.3333, 0.5001], ["Ga", 0.3333, 0.6667, 0.5001], ["Ga", 0.3333, 0.1667, 0.5001], ["Ga", 0.5, 0.5, 0.5001], ["Ga", 0.6667, 0.8333, 0.5001], ["Ga", 0.5, 0.0, 0.5001], ["Ga", 0.6667, 0.3333, 0.5001], ["Ga", 0.8333, 0.6667, 0.5001], ["Ga", 0.8333, 0.1667, 0.5001], ["N", 0.1667, 0.6667, 0.4861], ["N", 0.3333, 1.0, 0.4861], ["N", 0.1667, 0.1667, 0.4861], ["N", 0.3333, 0.5, 0.4861], ["N", 0.5, 0.8333, 0.4861], ["N", 0.5, 0.3333, 0.4861], ["N", 0.6667, 0.6667, 0.4861], ["N", 0.8333, 1.0, 0.4861], ["N", 0.6667, 0.1667, 0.4861], ["N", 0.8333, 0.5, 0.4861], ["N", 0.0, 0.8333, 0.4861], ["N", 1.0, 0.3333, 0.4861], ["Ga", 0.1667, 0.6667, 0.4433], ["Ga", 0.3333, 1.0, 0.4433], ["Ga", 0.1667, 0.1667, 0.4433], ["Ga", 0.3333, 0.5, 0.4433], ["Ga", 0.5, 0.8333, 0.4433], ["Ga", 0.5, 0.3333, 0.4433], ["Ga", 0.6667, 0.6667, 0.4433], ["Ga", 0.8333, 1.0, 0.4433], ["Ga", 0.6667, 0.1667, 0.4433], ["Ga", 0.8333, 0.5, 0.4433], ["Ga", 0.0, 0.8333, 0.4433], ["Ga", 1.0, 0.3333, 0.4433], ["N", 0.0, 0.5, 0.4293], ["N", 0.1667, 0.8333, 0.4293], ["N", 0.0, 0.0, 0.4293], ["N", 0.1667, 0.3333, 0.4293], ["N", 0.3333, 0.6667, 0.4293], ["N", 0.3333, 0.1667, 0.4293], ["N", 0.5, 0.5, 0.4293], ["N", 0.6667, 0.8333, 0.4293], ["N", 0.5, 0.0, 0.4293], ["N", 0.6667, 0.3333, 0.4293], ["N", 0.8333, 0.6667, 0.4293], ["N", 0.8333, 0.1667, 0.4293], ["Ga", 0.0, 0.5, 0.3865], ["Ga", 0.1667, 0.8333, 0.3865], ["Ga", 0.0, 0.0, 0.3865], ["Ga", 0.1667, 0.3333, 0.3865], ["Ga", 0.3333, 0.6667, 0.3865], ["Ga", 0.3333, 0.1667, 0.3865], ["Ga", 0.5, 0.5, 0.3865], ["Ga", 0.6667, 0.8333, 0.3865], ["Ga", 0.5, 0.0, 0.3865], ["Ga", 0.6667, 0.3333, 0.3865], ["Ga", 0.8333, 0.6667, 0.3865], ["Ga", 0.8333, 0.1667, 0.3865], ["N", 0.1667, 0.6667, 0.3725], ["N", 0.3333, 1.0, 0.3725], ["N", 0.1667, 0.1667, 0.3725], ["N", 0.3333, 0.5, 0.3725], ["N", 0.5, 0.8333, 0.3725], ["N", 0.5, 0.3333, 0.3725], ["N", 0.6667, 0.6667, 0.3725], ["N", 0.8333, 1.0, 0.3725], ["N", 0.6667, 0.1667, 0.3725], ["N", 0.8333, 0.5, 0.3725], ["N", 0.0, 0.8333, 0.3725], ["N", 1.0, 0.3333, 0.3725], ["H", 0.3333, 1.0, 0.3502], ["H", 0.1667, 0.1667, 0.3502], ["H", 0.3333, 0.5, 0.3502], ["H", 0.5, 0.8333, 0.3502], ["H", 0.6667, 0.6667, 0.3502], ["H", 0.6667, 0.1667, 0.3502], ["H", 0.8333, 0.5, 0.3502], ["H", 0.0, 0.8333, 0.3502], ["H", 1.0, 0.3333, 0.3502], ["Ga", 0.9964, 0.4968, 0.0007], ["Ga", 0.1654, 0.8365, 0.0003], ["Ga", 0.9997, 0.9967, 0.0012], ["Ga", 0.1688, 0.3348, 0.0055], ["Ga", 0.3285, 0.6591, 0.9999], ["Ga", 0.3346, 0.1635, 0.9967], ["Ga", 0.5013, 0.4964, 0.9995], ["Ga", 0.6705, 0.8379, 0.9988], ["Ga", 0.4904, 0.9823, 0.9961], ["Ga", 0.6681, 0.3346, 0.9982], ["Ga", 0.8366, 0.6667, 0.0006], ["Ga", 0.8385, 0.1672, 1.0], ["N", 0.165, 0.6656, 0.013], ["N", 0.3368, 0.0002, 0.0132], ["N", 0.1693, 0.1663, 0.0131], ["N", 0.338, 0.4982, 0.0156], ["N", 0.4978, 0.8244, 0.0139], ["N", 0.5003, 0.3307, 0.0134], ["N", 0.6673, 0.667, 0.0125], ["N", 0.8347, 0.0008, 0.0152], ["N", 0.6631, 0.1602, 0.0103], ["N", 0.8327, 0.4968, 0.0149], ["N", 0.0007, 0.8328, 0.016], ["N", 0.0026, 0.3358, 0.0153], ["Ga", 0.1665, 0.667, 0.0564], ["Ga", 0.3347, 0.0006, 0.0559], ["Ga", 0.1676, 0.1653, 0.0568], ["Ga", 0.3355, 0.5011, 0.0578], ["Ga", 0.5003, 0.8328, 0.0564], ["Ga", 0.5, 0.3328, 0.0561], ["Ga", 0.6668, 0.6673, 0.056], ["Ga", 0.8332, 0.9998, 0.0571], ["Ga", 0.665, 0.1652, 0.0551], ["Ga", 0.8327, 0.4995, 0.057], ["Ga", 0.0001, 0.833, 0.0575], ["Ga", 0.9993, 0.3337, 0.0579], ["N", 0.0, 0.5, 0.0708], ["N", 0.1667, 0.8333, 0.0708], ["N", 0.0, 0.0, 0.0708], ["N", 0.1667, 0.3333, 0.0708], ["N", 0.3333, 0.6667, 0.0708], ["N", 0.3333, 0.1667, 0.0708], ["N", 0.5, 0.5, 0.0708], ["N", 0.6667, 0.8333, 0.0708], ["N", 0.5, 0.0, 0.0708], ["N", 0.6667, 0.3333, 0.0708], ["N", 0.8333, 0.6667, 0.0708], ["N", 0.8333, 0.1667, 0.0708], ["Ga", 0.0, 0.5, 0.1136], ["Ga", 0.1667, 0.8333, 0.1136], ["Ga", 0.0, 0.0, 0.1136], ["Ga", 0.1667, 0.3333, 0.1136], ["Ga", 0.3333, 0.6667, 0.1136], ["Ga", 0.3333, 0.1667, 0.1136], ["Ga", 0.5, 0.5, 0.1136], ["Ga", 0.6667, 0.8333, 0.1136], ["Ga", 0.5, 0.0, 0.1136], ["Ga", 0.6667, 0.3333, 0.1136], ["Ga", 0.8333, 0.6667, 0.1136], ["Ga", 0.8333, 0.1667, 0.1136], ["N", 0.1667, 0.6667, 0.1276], ["N", 0.3333, 1.0, 0.1276], ["N", 0.1667, 0.1667, 0.1276], ["N", 0.3333, 0.5, 0.1276], ["N", 0.5, 0.8333, 0.1276], ["N", 0.5, 0.3333, 0.1276], ["N", 0.6667, 0.6667, 0.1276], ["N", 0.8333, 1.0, 0.1276], ["N", 0.6667, 0.1667, 0.1276], ["N", 0.8333, 0.5, 0.1276], ["N", 0.0, 0.8333, 0.1276], ["N", 1.0, 0.3333, 0.1276], ["Ga", 0.1667, 0.6667, 0.1704], ["Ga", 0.3333, 1.0, 0.1704], ["Ga", 0.1667, 0.1667, 0.1704], ["Ga", 0.3333, 0.5, 0.1704], ["Ga", 0.5, 0.8333, 0.1704], ["Ga", 0.5, 0.3333, 0.1704], ["Ga", 0.6667, 0.6667, 0.1704], ["Ga", 0.8333, 1.0, 0.1704], ["Ga", 0.6667, 0.1667, 0.1704], ["Ga", 0.8333, 0.5, 0.1704], ["Ga", 0.0, 0.8333, 0.1704], ["Ga", 1.0, 0.3333, 0.1704], ["N", 0.0, 0.5, 0.1844], ["N", 0.1667, 0.8333, 0.1844], ["N", 0.0, 0.0, 0.1844], ["N", 0.1667, 0.3333, 0.1844], ["N", 0.3333, 0.6667, 0.1844], ["N", 0.3333, 0.1667, 0.1844], ["N", 0.5, 0.5, 0.1844], ["N", 0.6667, 0.8333, 0.1844], ["N", 0.5, 0.0, 0.1844], ["N", 0.6667, 0.3333, 0.1844], ["N", 0.8333, 0.6667, 0.1844], ["N", 0.8333, 0.1667, 0.1844], ["Ga", 0.0, 0.5, 0.2273], ["Ga", 0.1667, 0.8333, 0.2273], ["Ga", 0.0, 0.0, 0.2273], ["Ga", 0.1667, 0.3333, 0.2273], ["Ga", 0.3333, 0.6667, 0.2273], ["Ga", 0.3333, 0.1667, 0.2273], ["Ga", 0.5, 0.5, 0.2273], ["Ga", 0.6667, 0.8333, 0.2273], ["Ga", 0.5, 0.0, 0.2273], ["Ga", 0.6667, 0.3333, 0.2273], ["Ga", 0.8333, 0.6667, 0.2273], ["Ga", 0.8333, 0.1667, 0.2273], ["N", 0.1667, 0.6667, 0.2413], ["N", 0.3333, 1.0, 0.2413], ["N", 0.1667, 0.1667, 0.2413], ["N", 0.3333, 0.5, 0.2413], ["N", 0.5, 0.8333, 0.2413], ["N", 0.5, 0.3333, 0.2413], ["N", 0.6667, 0.6667, 0.2413], ["N", 0.8333, 1.0, 0.2413], ["N", 0.6667, 0.1667, 0.2413], ["N", 0.8333, 0.5, 0.2413], ["N", 0.0, 0.8333, 0.2413], ["N", 1.0, 0.3333, 0.2413], ["H", 0.3333, 1.0, 0.2636], ["H", 0.1667, 0.1667, 0.2636], ["H", 0.3333, 0.5, 0.2636], ["H", 0.5, 0.8333, 0.2636], ["H", 0.6667, 0.6667, 0.2636], ["H", 0.6667, 0.1667, 0.2636], ["H", 0.8333, 0.5, 0.2636], ["H", 0.0, 0.8333, 0.2636], ["H", 1.0, 0.3333, 0.2636], ["N", 0.1867, 0.1132, 0.8974], ["Si", 0.6661, 0.8386, 0.7154], ["Si", 0.2145, 0.7078, 0.8816], ["Si", 0.5871, 0.2806, 0.6872], ["N", 0.6813, 0.3878, 0.9572], ["N", 0.7042, 0.6115, 0.7515], ["Si", 0.8422, 0.5217, 0.9451], ["Si", 0.1048, 0.926, 0.7496], ["Si", 0.6392, 0.5084, 0.6693], ["N", 0.124, 0.7688, 0.6559], ["N", 0.0332, 0.8415, 0.8172], ["N", 0.7989, 0.1132, 0.8566], ["N", 0.2976, 0.4576, 0.7037], ["N", 0.3221, 0.6457, 0.6536], ["Si", 0.062, 0.7049, 0.8266], ["Si", 0.6221, 0.3263, 0.7959], ["Si", 0.3019, 0.4544, 0.7419], ["N", 0.9759, 0.9669, 0.9604], ["N", 0.4302, 0.8815, 0.9577], ["Si", 0.2848, 0.8621, 0.9386], ["Si", 0.837, 0.3987, 0.8873], ["N", 0.549, 0.1287, 0.8666], ["Si", 0.3947, 0.9754, 0.7486], ["N", 0.2034, 0.8427, 0.7542], ["N", 0.9262, 0.6229, 0.7064], ["N", 0.0904, 0.408, 0.9166], ["Si", 0.1763, 0.3056, 0.6872], ["N", 0.8098, 0.2596, 0.9098], ["Si", 0.3816, 0.5854, 0.829], ["Si", 0.5378, 0.2797, 0.8747], ["N", 0.7621, 0.8177, 0.8101], ["Si", 0.8216, 0.8223, 0.667], ["Si", 0.342, 0.2052, 0.7648], ["Si", 0.4706, 0.9895, 0.8897], ["N", 0.9802, 0.8372, 0.9094], ["Si", 0.2296, 0.208, 0.8645], ["Si", 0.9569, 0.6482, 0.6685], ["N", 0.408, 0.3838, 0.7516], ["N", 0.4847, 0.4826, 0.9556], ["Si", 0.1428, 0.5512, 0.9385], ["N", 0.2711, 0.5579, 0.9617], ["N", 0.0252, 0.1742, 0.7059], ["N", 0.6196, 0.4638, 0.8168], ["N", 0.0099, 0.3643, 0.8041], ["Si", 0.9665, 0.3419, 0.6657], ["N", 0.5214, 0.6835, 0.8531], ["N", 0.3858, 0.824, 0.8756], ["Si", 0.3786, 0.8856, 0.8113], ["N", 0.9961, 0.5111, 0.6542], ["N", 0.6004, 0.4295, 0.704], ["N", 0.0425, 0.538, 0.755], ["Si", 0.1904, 0.6927, 0.7692], ["N", 0.9263, 0.8264, 0.7542], ["Si", 0.6555, 0.1863, 0.7471], ["Si", 0.8816, 0.1875, 0.7168], ["N", 0.7064, 0.4026, 0.8675], ["Si", 0.9417, 0.6988, 0.8866], ["N", 0.8844, 0.5479, 0.9082], ["Si", 0.9987, 0.8344, 0.9473], ["Si", 0.4359, 0.3562, 0.8215], ["N", 0.7447, 0.0134, 0.7036], ["Si", 0.1019, 0.4058, 0.8786], ["Si", 0.862, 0.0154, 0.9478], ["N", 0.2347, 0.1916, 0.681], ["N", 0.1833, 0.6398, 0.7019], ["N", 0.8859, 0.0424, 0.9106], ["Si", 0.179, 0.6494, 0.6647], ["N", 0.4181, 0.9085, 0.7158], ["N", 0.3664, 0.1938, 0.9562], ["N", 0.335, 0.6443, 0.7495], ["N", 0.6079, 0.9804, 0.9071], ["N", 0.5094, 0.5357, 0.6565], ["N", 0.6454, 0.1898, 0.7073], ["Si", 0.187, 0.0042, 0.8106], ["N", 0.9832, 0.9594, 0.6593], ["Si", 0.8923, 0.8339, 0.8354], ["N", 0.4979, 0.7254, 0.7011], ["N", 0.9596, 0.4071, 0.8625], ["N", 0.3208, 0.987, 0.8219], ["N", 0.9013, 0.1796, 0.9607], ["Si", 0.8999, 0.3902, 0.8258], ["N", 0.5553, 0.9916, 0.6582], ["N", 0.9028, 0.5464, 0.821], ["N", 0.5593, 0.9403, 0.8263], ["N", 0.4835, 0.281, 0.9095], ["Si", 0.5176, 0.3458, 0.9444], ["N", 0.312, 0.418, 0.8175], ["N", 0.6909, 0.8931, 0.9582], ["N", 0.8364, 0.1835, 0.6532], ["Si", 0.7628, 0.7713, 0.7713], ["N", 0.427, 0.8802, 0.7755], ["Si", 0.3527, 0.7315, 0.7149], ["N", 0.777, 0.7765, 0.7029], ["N", 0.4757, 0.6943, 0.918], ["Si", 0.757, 0.5305, 0.8406], ["N", 0.6595, 0.3482, 0.7591], ["Si", 0.5103, 0.0349, 0.6901], ["Si", 0.0014, 0.9921, 0.8953], ["Si", 0.4077, 0.5659, 0.9433], ["Si", 0.143, 0.3234, 0.8009], ["Si", 0.0645, 0.0538, 0.6898], ["Si", 0.018, 0.5341, 0.7176], ["Si", 0.9338, 0.309, 0.9369], ["N", 0.1041, 0.2631, 0.867], ["Si", 0.8422, 0.6988, 0.7268], ["Si", 0.4125, 0.588, 0.677], ["N", 0.129, 0.9762, 0.7128], ["N", 0.1606, 0.865, 0.9595], ["Si", 0.9613, 0.1284, 0.8475], ["N", 0.6502, 0.8235, 0.7539], ["N", 0.7092, 0.866, 0.6521], ["N", 0.4257, 0.124, 0.6789], ["N", 0.6551, 0.3724, 0.6553], ["Si", 0.6527, 0.112, 0.8388], ["N", 0.1209, 0.3468, 0.6559], ["N", 0.8111, 0.6595, 0.6553], ["Si", 0.3265, 0.1328, 0.9201], ["N", 0.0842, 0.7166, 0.8653], ["Si", 0.2987, 0.1069, 0.7026], ["N", 0.3481, 0.9916, 0.9125], ["N", 0.1809, 0.0629, 0.7748], ["N", 0.7201, 0.2616, 0.8164], ["N", 0.9518, 0.3641, 0.7024], ["N", 0.4086, 0.2996, 0.8573], ["N", 0.2549, 0.5681, 0.8699], ["Si", 0.9963, 0.3676, 0.7659], ["Si", 0.5886, 0.4427, 0.7419], ["N", 0.9418, 0.9706, 0.8597], ["N", 0.0619, 0.156, 0.8158], ["Si", 0.4318, 0.6979, 0.8817], ["N", 0.4776, 0.6925, 0.8012], ["N", 0.4396, 0.244, 0.7962], ["N", 0.1534, 0.3582, 0.7632], ["N", 0.9732, 0.4705, 0.957], ["Si", 0.775, 0.0957, 0.895], ["Si", 0.4861, 0.7675, 0.7685], ["Si", 0.6073, 0.8105, 0.8244], ["N", 0.3806, 0.1275, 0.7367], ["Si", 0.556, 0.8696, 0.9368], ["N", 0.1735, 0.135, 0.8295], ["N", 0.8471, 0.2288, 0.7512], ["N", 0.1988, 0.701, 0.9195], ["Si", 0.719, 0.0175, 0.6659], ["N", 0.8764, 0.6737, 0.9603], ["N", 0.2064, 0.7059, 0.8082], ["N", 0.8273, 0.6884, 0.8586]]}, "definitions": "The barrier for holes is the channel's valence edge less the insulator's, and that for electrons is the insulator's conduction edge less the channel's. By our own rule, the glass's valence edge passes over one filled level for every 20 anions, which in oxides usually puts it 0.2 to 0.7 eV under the highest, and with nitrogen can put it further. Its conduction edge passes over up to as many empty levels that are spread over fewer than ten atoms.", "run_times": ["r²SCAN and HSE06 on the channel's crystal (4 atoms): 11 s on 16 vCPUs (Intel Xeon).", "melt, quench and vibrations of the glass with PET-MAD, 6 runs (133 atoms): 1,193 to 2,616 s each on 4 vCPUs (AMD EPYC, Intel Xeon).", "r²SCAN relaxation of the glass in the DFT code, 4 runs (133 atoms): 79 to 290 s each on 16 vCPUs (AMD EPYC, Intel Xeon).", "levels of the glass in the DFT code, once with HSE06 and twice with dielectric-dependent PBE0, 4 runs (133 atoms): 159 to 554 s each on 16 vCPUs (AMD EPYC).", "r²SCAN relaxation of the glass in the DFT code, with no result, 2 runs: 426 to 489 s each on 16 vCPUs (AMD EPYC, Intel Xeon).", "melt and quench of the insulator on the channel with PET-MAD, 10 runs (314 atoms): 800 to 1,929 s each on 16 vCPUs (AMD EPYC, Intel Xeon).", "r²SCAN relaxation of the stack in the DFT code, 10 runs (404 atoms): 319 to 2,938 s each on 16 vCPUs (AMD EPYC, Intel Xeon)."]}